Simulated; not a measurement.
{"material": "amorphous Y₉₃Hf₇ oxide", "nominal_atomic_percent": {"Hf": 2.76, "O": 60.55, "Y": 36.69}, "how_its_cells_were_made": "The learned potential PET-MAD-S 1.6 cooled 6 melts of about 99 atoms (starting temperature 3400 to 4300 K) at 88 to 730 K/ps, with its pressure corrected to DFT's, to 45% of their starting temperature, and then to 300 K in a few ps. VASP, in r²SCAN+rVV10 without spin, then relaxed each glass's atoms and volume at 0 K. Springs kept the hot anions from pairing. So fast a quench leaves more disorder than a real glass has, and the composition may really crystallise or unmix.", "cell": "Number 3 of 6. One cell's values scatter about the glass's.", "atoms_in_the_cell": {"Hf": 2, "O": 61, "Y": 38}, "structure": {"method": "A learned potential's quench, last relaxed in r²SCAN+rVV10 by our DFT code.", "cubic_cell_side_angstrom": 11.321, "positions_angstrom": {"Hf": [[10.79, 1.2, 6.47], [9.35, 2.96, 4.06]], "O": [[6.2, 10.94, 5.58], [5.02, 5.38, 4.51], [5.3, 2.16, 11.16], [5.73, 4.87, 10.42], [11.0, 4.55, 11.05], [2.52, 3.33, 5.12], [7.45, 8.85, 0.67], [2.91, 2.56, 1.72], [7.53, 7.28, 3.79], [5.14, 10.41, 0.02], [0.28, 7.15, 5.85], [9.19, 2.06, 7.49], [8.07, 1.84, 5.02], [5.4, 7.52, 9.23], [2.96, 9.08, 5.88], [5.84, 8.33, 6.23], [4.67, 11.25, 2.77], [0.42, 9.63, 7.7], [10.58, 5.34, 3.91], [8.04, 8.06, 9.5], [2.27, 10.4, 11.01], [10.2, 1.18, 3.42], [2.21, 7.97, 0.99], [3.13, 9.35, 8.56], [6.26, 2.3, 7.28], [10.87, 6.95, 1.47], [0.95, 0.27, 5.34], [2.64, 1.71, 10.24], [8.84, 5.78, 7.46], [0.43, 4.42, 7.72], [2.68, 6.98, 9.64], [3.97, 3.48, 8.13], [1.92, 0.14, 2.36], [10.14, 9.87, 1.19], [5.13, 4.83, 1.85], [2.44, 6.07, 3.99], [8.06, 5.91, 1.25], [8.3, 3.31, 2.27], [2.27, 4.39, 10.13], [10.87, 1.31, 0.12], [3.43, 0.64, 7.72], [8.69, 8.36, 6.64], [8.93, 10.89, 8.97], [5.19, 2.75, 4.15], [6.11, 11.04, 8.53], [9.59, 10.94, 6.09], [1.18, 9.16, 3.52], [7.99, 1.07, 11.2], [11.2, 7.19, 9.25], [5.99, 5.26, 7.27], [11.01, 2.88, 5.34], [7.57, 10.52, 2.98], [2.41, 5.18, 1.33], [0.06, 3.28, 2.36], [5.06, 7.67, 0.76], [0.33, 1.35, 8.29], [8.53, 3.62, 9.66], [2.97, 6.05, 6.88], [9.89, 8.4, 4.06], [8.19, 4.54, 4.99], [4.31, 8.49, 3.42]], "Y": [[6.74, 6.89, 11.0], [6.32, 0.98, 3.89], [0.95, 9.79, 1.32], [7.83, 3.84, 7.19], [3.98, 3.93, 0.15], [4.76, 3.69, 6.09], [9.62, 1.55, 9.67], [7.22, 10.32, 10.32], [9.35, 6.52, 5.35], [9.32, 0.45, 1.61], [11.27, 9.54, 5.42], [1.94, 3.01, 8.5], [1.7, 7.77, 7.78], [4.6, 10.07, 7.14], [3.01, 10.22, 4.0], [10.25, 5.22, 9.02], [0.61, 7.08, 3.4], [10.03, 4.91, 1.65], [3.74, 8.7, 10.55], [3.63, 0.62, 0.81], [6.99, 7.21, 7.7], [5.77, 9.49, 1.95], [1.11, 4.92, 5.69], [9.01, 8.14, 1.99], [3.54, 4.01, 3.28], [7.18, 3.29, 0.06], [7.66, 0.51, 7.03], [1.04, 1.76, 3.64], [9.8, 8.89, 8.49], [3.69, 6.79, 2.1], [7.61, 9.22, 4.91], [1.84, 11.08, 8.94], [4.12, 7.19, 5.32], [4.23, 5.64, 8.77], [1.24, 6.29, 11.09], [4.91, 1.62, 8.94], [1.03, 2.89, 0.44], [6.83, 5.2, 3.26]]}}, "density": {"method": "The volume that VASP's r²SCAN+rVV10 gave after the learned potential's quench.", "known_error": "It was 4% from the measured density (root mean square) in 45 oxide glasses and dense films.", "g_per_cm3": 5.39}, "thermal_conductivity": {"method": "Calculated by the harmonic theory of Allen and Feldman, in r²SCAN+rVV10 without spin, by our plane-wave PAW DFT code. That relaxed the cell's atoms again at its volume, to 0.003 eV/Å, and found its force constants by perturbation theory, at 500 eV and Γ. They were interpolated to 4×4×4 wavevectors, with the long-ranged forces of the Born charges. A mode's diffusivity sums its couplings to the others by the heat flux, and we gave that sum's delta function a Gaussian's standard deviation of 0.99 meV, which is four spacings of the lower half of the modes. The modes have Bose–Einstein statistics, and the structure is frozen at every temperature. Anharmonicity, the long free paths of sound waves, any electrons' heat and a film's interfaces are left out.", "known_error": "It usually reads low, and it failed its check on films. For about 55 bulk oxide glasses at room temperature, it gave a median 0.8 of the measured value, and 0.65 to 1.1 for eight in ten. About a quarter of those were measured as diffusivities, which we multiplied by our own heat capacities. For 19 oxide and nitride films the median was 0.8 too, but that range was 0.5 to 1.6, and it predicted the changes between one laboratory's films no better than assuming none. In–Zn and In–Ga–Zn oxides read 0.45 to 0.75, and no oxide of Hf or Zr could be checked. Other temperatures are nearly unchecked, and the cold values can be much lower still, as Si₃N₄'s was at 100 K.", "cautions": ["Some of these results are doubtful; see the notes after them."], "at_300_k_w_per_m_k": 0.943, "along_x_y_and_z_at_300_k_w_per_m_k": [0.897, 0.957, 0.974], "by_temperature_w_per_m_k": {"100 K": 0.507, "150 K": 0.692, "200 K": 0.813, "250 K": 0.891, "300 K": 0.943, "400 K": 1.0, "500 K": 1.03, "600 K": 1.05}, "notes_on_the_results": {"cautions": ["In this cell, the Bragg reflections are near or over our limit for a glass, so there may be some crystalline order.", "In this cell, some interpolated modes away from Γ are imaginary, and are left out."]}}, "dielectric_response": {"method": "Perturbation theory in r²SCAN+rVV10 by our DFT code, on a shifted 2×2×2 mesh, with the ions' part from the harmonic modes at Γ. One soft mode can dominate that part in a cell.", "known_error": "These weren't themselves checked against measurements. In 356 oxide cells both constants were a median 2% above those of a method in VASP, whose static constant erred by about 25% against measured oxides. That one was 1.6 to 1.8 times too high for five of nine films with much La or Zr, and only 0.4 to 0.6 of the four highest measured constants, those of Nb₂O₅, SrTa₂O₆, LaLuO₃ and a bismuth borate.", "electronic_dielectric_constant": 3.98, "static_dielectric_constant": 19.7, "mean_born_charges_e": {"Hf": 4.67, "O": -2.44, "Y": 3.68}}, "notes_on_the_results": {"remarks": ["4 of the 6 melts showed Bragg peaks at first, and ended amorphous only when cooled again, faster."]}, "run_times": ["r²SCAN+rVV10 relaxation, perturbation theory with a field and Allen–Feldman sums in our DFT code (101 atoms): 651 s on 16 vCPUs (AMD EPYC)."]}